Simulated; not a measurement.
{"formula": "Ti3V3Ga2", "space_group": "R32", "property": "orbital make-up of the electronic states", "method": {"name": "r²SCAN, with Löwdin's projections of the states", "program": "our DFT code", "known_error": "In our tests on 61 crystals, our DFT code and VASP agreed within 0.05 eV on a centre and 1 point on a share nine times in ten, but another choice of orbitals often changes a share by 10 to 60% of itself, and typically moves a centre by 0.1 eV, or by 0.3 for an early metal's d and 0.7 for a metal's p."}, "notes": ["Our DFT code projects the states on free atoms' orbitals, made orthogonal by Löwdin's method, and our own script averages over energy, so counts and shares are approximate.", "A shell's centre is the mean energy of the middle 80% of its filled states, over all its element's atoms, and its marks are the means around their 10% and 90% points. Its count includes its share of the bonds, so a formally empty shell has one too.", "Energies are from the Fermi level, and states are counted down to −17 eV. A shell may have gaps between its marks, so its centre is a mean and needn't be a level. Weight in a distant band can pull a mark far out, and the centre too.", "Densities of states are of both spins, and are converged to about 5%, except beside narrow peaks and in dips. Those at the Fermi level are averaged over about 0.1 eV, so beside a steep edge they take in its tail.", "The rest of the states lies in shells that aren't named, such as most elements' outer s, or in no orbital, as between the atoms. Most metals' empty p shells aren't projected on, so their neighbours' counts and shares take in part of that weight.", "The remaining notes are on the crystal's structure and ground state.", "r²SCAN can give a metal moments that are too large, or that the real one lacks, and can choose the wrong order."], "caution": "The crystal's structure or ground state is in some doubt; see the notes after the results.", "values": {"filled_shells": {"Ti 3d": {"electrons_per_atom": 2.9, "centre_eV": -1.53, "lower_mark_eV": -3.7, "upper_mark_eV": -0.3}, "V 3d": {"electrons_per_atom": 3.9, "centre_eV": -1.47, "lower_mark_eV": -3.1, "upper_mark_eV": -0.4}, "Ga 4s": {"electrons_per_atom": 1.2, "centre_eV": -7.13, "lower_mark_eV": -8.1, "upper_mark_eV": -4.5}, "Ga 4p": {"electrons_per_atom": 2.8, "centre_eV": -2.67, "lower_mark_eV": -4.4, "upper_mark_eV": -1.0}}, "states_at_the_fermi_level_per_eV_per_atom": 0.75, "mean_states_per_eV_per_atom_in_ranges_from_the_fermi_level": {"−1.5 to 0 eV": 1.04, "−0.3 to 0 eV": 0.83, "0 to 0.3 eV": 0.81, "0 to 1.5 eV": 0.89}, "shares_at_the_fermi_level_percent": {"V 3d": 45, "Ti 3d": 38, "Ga 4p": 8, "Ga 4s": 1, "the rest": 9}, "states_at_the_fermi_level_per_eV_per_atom_of_its_element": {"Ti 3d": 0.76, "V 3d": 0.9, "Ga 4s": 0.019, "Ga 4p": 0.24}}, "structure": {"cell": {"a": 6.996, "c": 8.575}, "sites": [["Ti", "9d", 0.7455, 0, 0], ["V", "9e", 0.2498, 0, 0.5], ["Ga", "6c", 0, 0, 0.2521]], "relaxed_in": "r²SCAN", "starting_structure": "a calculated one from the Open Quantum Materials Database"}, "ground_state": {"method": "r²SCAN", "program": "our DFT code", "energy_above_hull_meV_per_atom": 51, "magnetic_order": "antiferromagnetic"}, "notes_on_the_results": {"notes": ["Within 1.5 eV of the Fermi level the density of states, per eV and atom and averaged over about 0.1 eV, is highest (1.78) at the lower end of that range. Within 1.5 eV of the Fermi level it is lowest (0.64) at +1.05 eV.", "The remaining notes are on the crystal's structure and ground state.", "In its magnetic order, a distortion shifts atoms by up to 0.05 Å, which is averaged out in the structure that is given."]}, "run_times": {"this_property": ["Our DFT code, r²SCAN single point with density of states (32 atoms, 6×6×6 k-mesh, 12×12×12 k-mesh for the density of states, spin-polarised): 8.0 min on 16 vCPUs (AMD EPYC)."]}}